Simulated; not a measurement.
{"series": "Ions by the loss of hmds from Zn(hmds)X, in the gas", "what_changes": "the ligand X", "about": "These values are gathered from the members' own records, and the series may have further members that aren't given here. A pair of members is compared in the methods that have both. The methods disagree on it if two put it in opposite orders, each by more than any stated margin, and it's otherwise too close to tell if one is within that margin. Signs are counted likewise. A percentage is null where the mean size is within the margin. Agreement between methods doesn't show that they're right.", "quantities": [{"quantity": "the threshold at 0 K of dissociative attachment, with the electron on what is lost, in eV", "methods_and_checks": ["A threshold is the least energy that an electron has to bring for the parts at rest, with no barrier or resonance calculated, and a negative one means that the step gives out energy. Single points in PySCF, in a triple-zeta basis with diffuse functions (quadruple zeta for CCSD(T)), on ωB97X-D3(BJ) structures, with a shared spin–orbit shift and, unless the value is vertical, zero-point energy. A member may never have been made. Each ion has the lowest form that any start reached. Other isomers weren't searched for, and may lie lower. Thresholds of attachment aren't checked against measurements."], "members": [{"member": "e⁻ + ZnH(hmds) → ZnH + hmds⁻ (X = H)", "ωB97M-V": 1.43, "PBE0-D3(BJ)": 1.44, "r²SCAN-D4": 1.39, "B2GP-PLYP-D3(BJ)": 1.54}, {"member": "e⁻ + ZnMe(hmds) → ZnMe + hmds⁻ (X = Me)", "ωB97M-V": 1.47, "PBE0-D3(BJ)": 1.48, "r²SCAN-D4": 1.42, "B2GP-PLYP-D3(BJ)": 1.55}, {"member": "e⁻ + ZnCl(hmds) → ZnCl + hmds⁻ (X = Cl)", "ωB97M-V": 1.33, "PBE0-D3(BJ)": 1.35, "r²SCAN-D4": 1.3, "B2GP-PLYP-D3(BJ)": 1.42}], "agreement": {"margin": 0.05, "all methods": {"on_each_member's_sign": {"agree": 3, "disagree": 0}, "on_each_pair's_order": {"agree": 2, "disagree": 0, "too_close_to_tell": 1}}, "PBE0-D3(BJ) against ωB97M-V": {"on_each_member's_sign": {"agree": 3, "disagree": 0}, "on_each_pair's_order": {"agree": 2, "disagree": 0, "too_close_to_tell": 1}, "mean_difference": 0.0133, "mean_absolute_difference_as_percent_of_the_mean_size": 0.9, "mean_absolute_difference_in_changes_between_members_as_percent_of_their_mean_size": 7.1}, "r²SCAN-D4 against ωB97M-V": {"on_each_member's_sign": {"agree": 3, "disagree": 0}, "on_each_pair's_order": {"agree": 2, "disagree": 0, "too_close_to_tell": 1}, "mean_difference": -0.04, "mean_absolute_difference_as_percent_of_the_mean_size": 2.8, "mean_absolute_difference_in_changes_between_members_as_percent_of_their_mean_size": 14.3}, "B2GP-PLYP-D3(BJ) against ωB97M-V": {"on_each_member's_sign": {"agree": 3, "disagree": 0}, "on_each_pair's_order": {"agree": 2, "disagree": 0, "too_close_to_tell": 1}, "mean_difference": 0.0933, "mean_absolute_difference_as_percent_of_the_mean_size": 6.6, "mean_absolute_difference_in_changes_between_members_as_percent_of_their_mean_size": 21.4}}}, {"quantity": "the threshold at 0 K of dissociative ionisation, in eV", "methods_and_checks": ["A threshold is the least energy that an electron has to bring for the parts at rest, with no barrier or resonance calculated, and a negative one means that the step gives out energy. Single points in PySCF, in a triple-zeta basis with diffuse functions (quadruple zeta for CCSD(T)), on ωB97X-D3(BJ) structures, with a shared spin–orbit shift and, unless the value is vertical, zero-point energy. A member may never have been made. Each ion has the lowest form that any start reached. Other isomers weren't searched for, and may lie lower. The check that follows covers only the members that are marked as within it. On 16 measured thresholds of dissociative ionisation (of halomethanes, three hydrides and three carbonyls), ωB97M-V is off by a mean of 0.25 eV (2.1%), which passes the limit of 3% that was set beforehand, as do its trends."], "members": [{"member": "e⁻ + ZnH(hmds) → ZnH⁺ + hmds + 2 e⁻ (X = H)", "ωB97M-V": 11.85, "PBE0-D3(BJ)": 11.81, "r²SCAN-D4": 11.94, "B2GP-PLYP-D3(BJ)": 12.04}, {"member": "e⁻ + ZnMe(hmds) → ZnMe⁺ + hmds + 2 e⁻ (X = Me)", "ωB97M-V": 11.32, "PBE0-D3(BJ)": 11.22, "r²SCAN-D4": 11.31, "B2GP-PLYP-D3(BJ)": 11.41}, {"member": "e⁻ + ZnCl(hmds) → ZnCl⁺ + hmds + 2 e⁻ (X = Cl)", "ωB97M-V": 12.81, "PBE0-D3(BJ)": 12.76, "r²SCAN-D4": 12.88, "B2GP-PLYP-D3(BJ)": 12.97}], "agreement": {"margin": 0.05, "all methods": {"on_each_member's_sign": {"agree": 3, "disagree": 0}, "on_each_pair's_order": {"agree": 3, "disagree": 0}}, "PBE0-D3(BJ) against ωB97M-V": {"on_each_member's_sign": {"agree": 3, "disagree": 0}, "on_each_pair's_order": {"agree": 3, "disagree": 0}, "mean_difference": -0.0633, "mean_absolute_difference_as_percent_of_the_mean_size": 0.5, "mean_absolute_difference_in_changes_between_members_as_percent_of_their_mean_size": 4.0}, "r²SCAN-D4 against ωB97M-V": {"on_each_member's_sign": {"agree": 3, "disagree": 0}, "on_each_pair's_order": {"agree": 3, "disagree": 0}, "mean_difference": 0.05, "mean_absolute_difference_as_percent_of_the_mean_size": 0.5, "mean_absolute_difference_in_changes_between_members_as_percent_of_their_mean_size": 6.7}, "B2GP-PLYP-D3(BJ) against ωB97M-V": {"on_each_member's_sign": {"agree": 3, "disagree": 0}, "on_each_pair's_order": {"agree": 3, "disagree": 0}, "mean_difference": 0.147, "mean_absolute_difference_as_percent_of_the_mean_size": 1.2, "mean_absolute_difference_in_changes_between_members_as_percent_of_their_mean_size": 6.7}}}, {"quantity": "the threshold at 0 K of dissociative attachment, with the electron on what remains, in eV", "methods_and_checks": ["A threshold is the least energy that an electron has to bring for the parts at rest, with no barrier or resonance calculated, and a negative one means that the step gives out energy. Single points in PySCF, in a triple-zeta basis with diffuse functions (quadruple zeta for CCSD(T)), on ωB97X-D3(BJ) structures, with a shared spin–orbit shift and, unless the value is vertical, zero-point energy. A member may never have been made. Each ion has the lowest form that any start reached. Other isomers weren't searched for, and may lie lower. Thresholds of attachment aren't checked against measurements."], "members": [{"member": "e⁻ + ZnH(hmds) → ZnH⁻ + hmds (X = H)", "ωB97M-V": 3.21, "PBE0-D3(BJ)": 3.11, "r²SCAN-D4": 3.1, "B2GP-PLYP-D3(BJ)": 3.44}, {"member": "e⁻ + ZnMe(hmds) → ZnMe⁻ + hmds (X = Me)", "ωB97M-V": 3.26, "PBE0-D3(BJ)": 3.17, "r²SCAN-D4": 3.14, "B2GP-PLYP-D3(BJ)": 3.41}, {"member": "e⁻ + ZnCl(hmds) → ZnCl⁻ + hmds (X = Cl)", "ωB97M-V": 1.78, "PBE0-D3(BJ)": 1.73, "r²SCAN-D4": 1.7, "B2GP-PLYP-D3(BJ)": 1.95}], "agreement": {"margin": 0.05, "all methods": {"on_each_member's_sign": {"agree": 3, "disagree": 0}, "on_each_pair's_order": {"agree": 2, "disagree": 0, "too_close_to_tell": 1}}, "PBE0-D3(BJ) against ωB97M-V": {"on_each_member's_sign": {"agree": 3, "disagree": 0}, "on_each_pair's_order": {"agree": 2, "disagree": 0, "too_close_to_tell": 1}, "mean_difference": -0.08, "mean_absolute_difference_as_percent_of_the_mean_size": 2.9, "mean_absolute_difference_in_changes_between_members_as_percent_of_their_mean_size": 3.4}, "r²SCAN-D4 against ωB97M-V": {"on_each_member's_sign": {"agree": 3, "disagree": 0}, "on_each_pair's_order": {"agree": 2, "disagree": 0, "too_close_to_tell": 1}, "mean_difference": -0.103, "mean_absolute_difference_as_percent_of_the_mean_size": 3.8, "mean_absolute_difference_in_changes_between_members_as_percent_of_their_mean_size": 2.7}, "B2GP-PLYP-D3(BJ) against ωB97M-V": {"on_each_member's_sign": {"agree": 3, "disagree": 0}, "on_each_pair's_order": {"agree": 2, "disagree": 0, "too_close_to_tell": 1}, "mean_difference": 0.183, "mean_absolute_difference_as_percent_of_the_mean_size": 6.7, "mean_absolute_difference_in_changes_between_members_as_percent_of_their_mean_size": 5.4}}}]}